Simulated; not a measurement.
{"formula": "Mn5Si3", "space_group": "Cmmm", "property": "altermagnetism and spin splitting", "method": {"name": "r²SCAN", "program": "dft", "known_error": "Its classing of a given order agreed with a second analysis for all 137 antiferromagnets in our tests, so it is as sure as the calculated order and structure."}, "notes": ["These values belong to the calculated collinear order, which may well not be the real one, and another order would have others.", "The remaining notes are on the crystal's structure and ground state.", "r²SCAN can give a metal moments that are too large, or that the real one lacks, and can choose the wrong order."], "caution": "The crystal's structure or ground state is in some doubt; see the notes after the results.", "values": {"is_altermagnet": false, "largest_spin_moment_within_a_sphere_μB": 2.92}, "measured": ["Measured on Mn5Si3 (P63/mcm): ordered moment 2.3 μB (for Mn, the largest of the sites' moments)."], "structure": {"cell": {"a": 6.989, "b": 7.513, "c": 3.664}, "sites": [["Mn", "2a", 0, 0, 0], ["Mn", "4e", 0.25, 0.25, 0], ["Mn", "4h", 0.2793, 0, 0.5], ["Si", "2b", 0.5, 0, 0], ["Si", "4j", 0, 0.2267, 0.5]], "relaxed_in": "r²SCAN", "starting_structure": "a calculated one from the Alexandria database"}, "ground_state": {"method": "r²SCAN", "program": "dft", "energy_above_hull_meV_per_atom": 121, "magnetic_order": "antiferromagnetic", "kind_of_order_is_decided_in_this_method": false}, "notes_on_the_results": {"notes": ["In the calculated order, spins are opposed in half of the Mn1–Mn2 pairs at 2.57 Å and in none of the Mn2–Mn3 pairs at 2.63 Å. An element's sites are numbered as they come in the structure. The real crystal's pattern can be another.", "It isn't an altermagnet, since a translation takes one spin's atoms to the other's, which makes the two spins' bands the same at every k-point. None of the orders that were searched is one.", "The remaining notes are on the crystal's structure and ground state.", "The crystal lies 121 meV per atom above another structure of this formula, a measured one (COD 9016260) in space group P6_3/mcm.", "The magnetic order is undecided, since the lowest states are too close to rank with confidence.", "In its magnetic order, a distortion shifts atoms by up to 0.05 Å, which is averaged out in the structure that is given."]}}